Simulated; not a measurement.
{"what": "The least recoil energy that knocks AlBr off a surface, as in sputtering and in the ion step of plasma atomic layer etching", "surface": "bare Al(110), then modified (added Br: 2 in the cell, or 2.2 per nm²)", "kick": "It's given to the group AlBr, led by its Al, along the outward normal. All its atoms get the same velocity, whereas a real collision usually hits one. Of a recoil of the Al alone, only 25% would be the motion of the group as a whole, so its threshold could be quite different.", "series": "Other records change the material, its ending, the modifier, its coverage, the kicked atoms or the angle.", "method": "Born–Oppenheimer molecular dynamics in plane-wave PAW DFT, with r²SCAN in VASP, a cutoff of 400 eV and no dipole correction. It has a shifted 2×2 mesh, Gaussian smearing of 0.2 eV, whose free energy it follows, and the PAW files Al and Br.", "search": "The kicked atoms are given one common velocity, and the rest start still, at 0 K. Velocity Verlet moves them on VASP's forces, with no thermostat and a time step that keeps each move under about 0.1 Å. As bonds stretch, the electrons are solved again from spin-polarised starts, and a lower state is taken. A trial near the threshold then goes back to about where that state became the lower. The energy that it still gains is added to the outward motion of the kicked atoms and their ligands. A trial ends once the leading atom has turned back, or has come clear, with whatever it carries, by 2.5 Å more than the covalent radii's sum and at least 4 Å, or by 0.8 Å less once it's over the whole slab and pulled by under 0.2 eV/Å. One that does neither in 1.6 ps or 700 steps, or that nears the slab's next image, counts as not leaving. One that is clear counts as leaving if it has energy to spare. That is its kinetic energy along the normal, less the binding that remains and the numerical drift of the total energy, of which a hot molecule, or one with atoms that weren't kicked, is charged only its rise's share. The binding comes from the slab and the fragment calculated apart, each neutral and as it stands. Kicks are tried until one that takes it off and one that doesn't lie within 6%. That assumes that a stronger kick never does less, which can fail where the atom runs into others or can take them with it. Where that seemed likely, a weaker kick was tried too.", "limits": "This is one site and one direction, and counts only the first flight. What leaves is taken to be neutral, and the electrons stay in their lowest state that was found. Their total spin is free to change, which a real flight may be too quick for, and would then cost more. There are no vibrations, which would spread the threshold, and no spin–orbit coupling, which would lower it for a heavy open-shell atom. It isn't the ion energy at which sputtering begins, since an ion passes on only part of its energy, and that has to be turned outwards.", "check_against_measurements": "Three thresholds in r²SCAN were checked against electron-beam damage. A threshold's largest part is the energy to free an atom, which was checked by 24 elements' cohesive energies, without zero-point or spin–orbit terms. In r²SCAN those are a mean of 0.36 eV (6%) off, and the differences between elements 0.51 eV (25%), of which 94% have the right sign. The three thresholds meet the marks that were set beforehand, but those differences miss theirs, of 20%, so a comparison between elemental solids is rough. Al's own cohesive energy is 3.61 eV, 6.5% over the measured one (Kittel, 2005). Its bonds to other elements weren't checked.", "slab": "Al₆₄Br₂, over 90 Å². The slab was cut from the bulk crystal, with 8 atomic layers. The lowest 3 are held at the bulk's places. The modified layer is the lowest, in r²SCAN+rVV10 in our DFT code, of those that learned potentials proposed after 6,599 trial structures. A plasma leaves a layer that is less ordered, and often thicker. Its lattice is r²SCAN+rVV10's, from our DFT code. Its free atoms were relaxed in r²SCAN in VASP, to a largest force of 0.03 eV/Å.", "threshold_in_r²SCAN": {"eV": 2.72, "between_eV": [2.641, 2.786], "found": "where the spare energy vanishes, by interpolation", "the_Al_leaves_just_above_it_as": "AlBr", "ratio_to_the_frozen_removal_energy": 1.12}, "the_kicked_atoms": {"about": "In r²SCAN, before the kick. Bonds are judged by distance, up to 1.25 times the covalent radii's sum, but none is counted between a compound's cations, and only one for an H on a non-metal. Bader's charges scatter by about 0.1 e between like atoms.", "kicked_mass_Da": 106.9, "depth_of_the_Al_under_the_highest_atom_Å": 2.31, "bonds_to_the_rest_Å": {"Al–Al": [2.79, 2.8, 2.8, 2.81, 2.87, 2.88, 2.88]}, "bonds_within_the_group_Å": {"Al–Br": [2.31]}, "Bader_charges_e": {"the_kicked_Al": 0.67, "the_whole_group": -0.11, "mean_of_the_atoms_that_hold_it": {"Al": 0.05}}}, "frozen_removal_energy": {"about": "The energy to take the kicked atoms far away with every atom frozen, theirs and the slab's, as single points on the r²SCAN structure. The slab and the free atoms are each neutral, and each the lowest that a few starting spins led to. The other methods start from r²SCAN's electronic states, and only rVV10 has long-range dispersion. Nothing relaxes, so it's more than a desorption energy.", "eV": {"r²SCAN": 2.44, "r²SCAN+rVV10": 2.7, "PBEsol": 2.52, "RPBE": 1.8}, "the_methods": "agree that it costs energy", "spread_eV": 0.9, "spread_%_of_r²SCAN's": 36.7, "moments_in_r²SCAN_μB": {"free AlBr": 0, "the slab that is left": 0.06}}, "trials_in_r²SCAN": [{"kick_eV": 2.641, "outcome": "AlBr comes clear, but would fall back", "after_fs": 366, "steps_calculated": 96, "highest_rise_of_the_group's_centre_Å": 3.44, "kinetic_energy_along_the_normal_eV": 0.08, "binding_that_remains_eV": 0.16, "spare_eV": -0.08, "drift_of_the_total_energy_%_of_the_kick": 0.0}, {"kick_eV": 2.786, "outcome": "AlBr leaves", "after_fs": 296, "steps_calculated": 78, "highest_rise_of_the_group's_centre_Å": 3.43, "kinetic_energy_along_the_normal_eV": 0.22, "binding_that_remains_eV": 0.14, "spare_eV": 0.07, "drift_of_the_total_energy_%_of_the_kick": 0.1}, {"kick_eV": 2.963, "outcome": "AlBr leaves", "after_fs": 269, "steps_calculated": 71, "highest_rise_of_the_group's_centre_Å": 3.52, "kinetic_energy_along_the_normal_eV": 0.34, "binding_that_remains_eV": 0.14, "spare_eV": 0.24, "drift_of_the_total_energy_%_of_the_kick": -1.2}, {"kick_eV": 3.71, "outcome": "AlBr leaves", "after_fs": 185, "steps_calculated": 50, "highest_rise_of_the_group's_centre_Å": 3.41, "kinetic_energy_along_the_normal_eV": 1.1, "binding_that_remains_eV": 0.15, "spare_eV": 0.98, "drift_of_the_total_energy_%_of_the_kick": -1.0}], "the_slowest_flight_that_left": {"about": "In r²SCAN, after the kick of 2.786 eV. The rise, the kinetic energy and the pull are along the normal, for the centre of mass of the kicked atoms with any ligands that hung on them, less any that have broken away. Their moment is that within the PAW spheres, which hold only part of it.", "columns": ["fs", "rise_Å", "kinetic_energy_eV", "the_cell's_potential_energy_eV", "pull_back_eV_per_Å", "moment_μB"], "rows": [[23.44, 0.51, 2.43, 0.33, 1.15, 0.0], [50.71, 1.04, 1.76, 0.95, 1.32, 0.0], [81.88, 1.54, 1.15, 1.53, 1.07, 0.0], [120.84, 2.04, 0.71, 1.96, 0.7, 0.0], [167.59, 2.51, 0.43, 2.26, 0.52, 0.0], [233.82, 3.02, 0.27, 2.32, 0.17, 0.0]], "hardest_pull_eV_per_Å": 1.32, "at_a_rise_of_Å": 1.04, "as_AlBr_comes_clear": {"angle_from_the_normal_deg": 13, "kinetic_energy_of_its_sideways_motion_eV": 0.01, "kinetic_energy_of_its_rotation_and_vibration_eV": 0.03, "kinetic_energy_of_the_slab_eV": 0.15, "largest_move_of_an_atom_of_the_slab_Å": 0.18}}, "tests_of_the_method": {"The frozen removal energy in r²SCAN on a shifted 3×4 mesh": {"eV": 2.41, "difference_eV": -0.02, "difference_%": -0.9}}, "structure": {"about": "In Å, with atoms counted from 0.", "cell": [[11.281, 0.0, 0.0], [0.0, 7.977, 0.0], [0.0, 0.0, 26.3]], "symbols": ["Al", "Al", "Al", "Al", "Al", "Al", "Al", "Al", "Al", "Al", "Al", "Al", "Al", "Al", "Al", "Al", "Al", "Al", "Al", "Al", "Al", "Al", "Al", "Al", "Al", "Al", "Al", "Al", "Al", "Al", "Al", "Al", "Al", "Al", "Al", "Al", "Al", "Al", "Al", "Al", "Al", "Al", "Al", "Al", "Al", "Al", "Al", "Al", "Al", "Al", "Al", "Al", "Al", "Al", "Al", "Al", "Al", "Al", "Al", "Al", "Al", "Al", "Al", "Al", "Br", "Br"], "positions": [[1.41, 1.994, 2.0], [1.41, 5.983, 2.0], [4.23, 1.994, 2.0], [4.23, 5.983, 2.0], [7.051, 1.994, 2.0], [7.051, 5.983, 2.0], [9.871, 1.994, 2.0], [9.871, 5.983, 2.0], [2.82, 3.988, 3.41], [2.82, 0.0, 3.41], [5.64, 3.988, 3.41], [5.64, 0.0, 3.41], [8.461, 3.988, 3.41], [8.461, 0.0, 3.41], [0.0, 3.988, 3.41], [0.0, 0.0, 3.41], [4.23, 5.983, 4.82], [4.23, 1.994, 4.82], [7.051, 5.983, 4.82], [7.051, 1.994, 4.82], [9.871, 5.983, 4.82], [9.871, 1.994, 4.82], [1.41, 5.983, 4.82], [1.41, 1.994, 4.82], [5.635, -0.001, 6.256], [5.64, 3.988, 6.251], [8.457, 0.0, 6.242], [8.458, 3.988, 6.228], [0.004, 0.0, 6.228], [0.005, 3.988, 6.242], [2.823, -0.001, 6.251], [2.827, 3.988, 6.256], [7.043, 2.003, 7.725], [7.043, 5.972, 7.726], [9.872, 1.993, 7.709], [9.872, 5.982, 7.709], [1.419, 1.983, 7.724], [1.419, 5.992, 7.726], [4.232, 1.993, 7.744], [4.232, 5.981, 7.745], [8.453, 3.988, 9.114], [8.471, -0.002, 9.1], [-0.008, 3.988, 9.098], [0.011, -0.003, 9.113], [2.839, 3.988, 9.174], [2.806, -0.004, 9.143], [5.657, 3.989, 9.145], [5.626, -0.003, 9.174], [9.873, 5.981, 10.552], [9.873, 1.992, 10.55], [1.411, 5.946, 10.625], [1.407, 2.026, 10.615], [4.231, 5.98, 10.687], [4.232, 1.992, 10.676], [7.054, 6.015, 10.625], [7.056, 1.959, 10.618], [-0.004, -0.002, 11.859], [-0.054, 3.985, 11.858], [2.765, 0.002, 11.88], [2.82, 3.978, 12.042], [5.647, 0.003, 12.041], [5.699, 3.984, 11.883], [8.518, -0.001, 11.86], [8.47, 3.985, 11.86], [5.618, -7.957, 14.348], [2.797, -4.058, 14.349]], "held_atoms": [0, 1, 2, 3, 4, 5, 6, 7, 8, 9, 10, 11, 12, 13, 14, 15, 16, 17, 18, 19, 20, 21, 22, 23], "kicked_atoms": [59, 65], "direction_of_the_kick": [0, 0, 1], "moves_of_over_0.2_Å_by_the_end_of_the_trial_at_2.786_eV": {"Al 59": [0.53, -0.19, 3.49], "Br 65": [0.07, 0.04, 3.4]}}, "run_times": ["r²SCAN relaxation in VASP (66 atoms): 1,623 s on 32 vCPUs (AMD EPYC).", "single point in VASP (r²SCAN), 8 runs (64 to 66 atoms): 277 to 802 s each on 32 vCPUs (AMD EPYC, Intel Xeon).", "single points of a free atom or molecule in VASP, in several spin states (r²SCAN), 5 runs (2 atoms): 46 to 70 s each on 16 vCPUs (AMD EPYC, Intel Xeon).", "a leg of a r²SCAN trajectory in VASP, 4 runs (66 atoms): 3,021 to 4,991 s each on 32 vCPUs (AMD EPYC, Intel Xeon).", "single points in VASP (r²SCAN, r²SCAN+rVV10, PBEsol, RPBE), 2 runs (64 to 66 atoms): 180 to 195 s each on 32 vCPUs (AMD EPYC, Intel Xeon).", "single points of a free atom or molecule in VASP, in several spin states (r²SCAN, r²SCAN+rVV10, PBEsol, RPBE) (2 atoms): 83 s on 16 vCPUs (AMD EPYC).", "r²SCAN single point in VASP, with Bader's charges by critic2 (66 atoms): 216 s on 32 vCPUs (AMD EPYC)."]}